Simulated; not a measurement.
{"series": "Interstitial Ni at the dislocations of AlSb", "what_changes": "the dislocation", "about": "These values are gathered from the members' own records, and the series may have further members that aren't given here. A pair of members is compared in the methods that have both. The methods disagree on it if two put it in opposite orders, each by more than any stated margin, and it's otherwise too close to tell if one is within that margin. Signs are counted likewise. A percentage is null where the mean size is within the margin. Agreement between methods doesn't show that they're right.", "quantities": [{"quantity": "the binding energy at the best place found, with the Fermi level at mid-gap unless a note says otherwise, in eV (positive for attraction)", "methods_and_checks": ["Plane-wave PAW DFT, on periodic arrays of dislocations 1 to 4 nm apart. r²SCAN relaxed the structures, and the other methods are single points. This kind of calculation missed its small check against measurements. In Si, r²SCAN binds neutral O 44% and neutral B 90% more strongly than measured, and neutral Au 53% more weakly, though measurements average over sites. A weaker check of sites, mostly against images of nitride alloys, passed with 9 of 10: in eight cases in GaN, AlN and diamond (four from one experiment) r²SCAN puts the solute on the observed side of the core, as its size alone would, and in GaN it picks the dislocation that gathers more Al, but not the one that gathers more Mg. Binding energies in other hosts, and the charge levels, are unchecked."], "members": [{"member": "30° Shockley partial (Al core)", "r²SCAN": 0.57, "HSE06": 0.42, "dielectric-dependent r²SCAN hybrid": 0.53}, {"member": "30° Shockley partial (Sb core)", "note": "Its charge is −1 at the core and 0 in the perfect crystal. Its record lists doubts.", "r²SCAN": 0.67, "HSE06": 0.73, "dielectric-dependent r²SCAN hybrid": 0.74}, {"member": "90° Shockley partial (Al core; double period)", "note": "Its charge is +1 at the core and 0 in the perfect crystal. Its record lists doubts."}, {"member": "90° Shockley partial (Sb core; double period)", "note": "Its charge is −2 at the core and 0 in the perfect crystal. Its Fermi level is 40% of the way up the gap. Its record lists doubts."}]}]}